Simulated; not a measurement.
{"formula": "Ca2Cu3Zn2", "space_group": "C2/m", "property": "orbital make-up of the electronic states", "method": {"name": "r²SCAN, with Löwdin's projections of the states", "program": "our DFT code", "known_error": "In our tests on 61 crystals, our DFT code and VASP agreed within 0.05 eV on a centre and 1 point on a share nine times in ten, but another choice of orbitals often changes a share by 10 to 60% of itself, and typically moves a centre by 0.1 eV, or by 0.3 for an early metal's d and 0.7 for a metal's p."}, "notes": ["Our DFT code projects the states on free atoms' orbitals, made orthogonal by Löwdin's method, and our own script averages over energy, so counts and shares are approximate.", "A shell's centre is the mean energy of the middle 80% of its filled states, over all its element's atoms, and its marks are the means around their 10% and 90% points. Its count includes its share of the bonds, so a formally empty shell has one too.", "In our tests against measurement (in arXiv:1505.05245 and arXiv:2007.11150), r²SCAN put the d states of Zn and Cd 1.6 to 3.2 eV too high.", "Energies are from the Fermi level, and states are counted down to −12 eV, or −17 for Zn 3d. A shell may have gaps between its marks, so its centre is a mean and needn't be a level. Weight in a distant band can pull a mark far out, and the centre too.", "Densities of states are of both spins, and are converged to about 5%, except beside narrow peaks and in dips. Those at the Fermi level are averaged over about 0.1 eV, so beside a steep edge they take in its tail.", "The empty d shell of Ca is projected on for the shares, and not for the counts.", "The d shell of Ca is wide enough to take in part of the neighbours' states, so its weight at the Fermi level can be too high."], "caution": "Some of these results are doubtful; see the notes after them.", "values": {"filled_shells": {"Cu 3d": {"electrons_per_atom": 9.8, "centre_eV": -3.07, "lower_mark_eV": -3.8, "upper_mark_eV": -2.4}, "Zn 3d": {"electrons_per_atom": 10.0, "centre_eV": -7.54, "lower_mark_eV": -7.7, "upper_mark_eV": -7.3}}, "states_at_the_fermi_level_per_eV_per_atom": 0.43, "mean_states_per_eV_per_atom_in_ranges_from_the_fermi_level": {"−1.5 to 0 eV": 0.39, "−0.3 to 0 eV": 0.4, "0 to 0.3 eV": 0.45, "0 to 1.5 eV": 0.52}, "shares_at_the_fermi_level_percent": {"Ca 3d": 33, "Cu 3d": 8, "Zn 3d": 1, "the rest": 58}, "states_at_the_fermi_level_per_eV_per_atom_of_its_element": {"Ca 3d": 0.49, "Cu 3d": 0.078, "Zn 3d": 0.008}}, "structure": {"cell": {"a": 10.568, "b": 3.994, "c": 6.99, "beta": 117.65}, "sites": [["Ca", "4i", 0.3654, 0, 0.2465], ["Cu", "2a", 0, 0, 0], ["Cu", "4i", 0.1589, 0, 0.4252], ["Zn", "4i", 0.3693, 0, 0.7982]], "relaxed_in": "r²SCAN", "starting_structure": "a calculated one from the Alexandria database"}, "ground_state": {"method": "r²SCAN", "program": "our DFT code", "energy_above_hull_meV_per_atom": 47, "magnetic_order": "none"}, "notes_on_the_results": {"notes": ["Within 1.5 eV of the Fermi level the density of states, per eV and atom and averaged over about 0.1 eV, is highest (0.61) at +0.70 eV. Within 1.5 eV of the Fermi level it is lowest (0.36) at the upper end of that range.", "The rest of the states lies in shells that aren't named, such as most elements' outer s, or in no orbital, as between the atoms. At the Fermi level it is so large that the named shells are a poor description. Most metals' empty p shells aren't projected on, so their neighbours' counts and shares take in part of that weight."]}, "run_times": {"this_property": ["Our DFT code, r²SCAN single point with density of states, 2 runs (7 atoms, 10×10×10 k-mesh, 19×19×19 k-mesh for the density of states): 54 to 81 s each on 16 vCPUs (AMD EPYC).", "Of these, the runs added for the analysis of the shells (methods run: r²SCAN) used 22 vCPU-minutes.", "Of these, the runs added for the analysis of the Fermi level (methods run: r²SCAN) used 14 vCPU-minutes.", "A calculation may also rest on runs that weren't added for it."]}}